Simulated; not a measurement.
{"formula": "Co2ZnGe", "space_group": "P4/mmm", "property": "magnetocrystalline anisotropy and orbital moments", "method": {"name": "r²SCAN with spin–orbit coupling, in the projected form, by second variation, summed by tetrahedra", "program": "dft", "known_error": "On 20 ferromagnetic metals in our tests, given their measured structures and orders, it had the measured easy direction for 16 and the anisotropy constant within a factor of two for 10, but another order can reverse its sign. r²SCAN has no unique form for spins that can tilt. On 60 random magnets with small cells, in the DFT code but with smearing, older PAW data and coarser k-meshes, the spin–orbit part in its multicollinear form, which we trust less, differed from the projected form's by a median of 21%, and had the other sign for 6. In the projected form, second variation came within 10% of self-consistent runs for 56 of the 58 of those that had both."}, "notes": ["The anisotropy is for 0 K, and includes the dipolar energy. We haven't tested the orbital moments against measurements.", "The remaining notes are on the crystal's structure and ground state.", "r²SCAN puts the magnetic metals Cr, Fe and Co too low in energy beside many of their compounds, so one that has been made can seem unstable, most of all where that element is among its competing phases.", "r²SCAN can give a metal moments that are too large, or that the real one lacks, and can choose the wrong order."], "caution": "The crystal's structure or ground state is in some doubt; see the notes after the results.", "values": {"anisotropy_constant_MJ_per_m3": 0.088, "anisotropy_energy_meV_per_magnetic_atom": 0.013, "easy_axis": "b", "hard_axis": "c", "direction_is_clear_of_the_k_point_error": true, "orbital_moments_μB": {"spins along b": {"Co": 0.029}, "spins along a": {"Co": 0.034}}}, "structure": {"cell": {"a": 2.838, "c": 5.777}, "sites": [["Co", "2g", 0, 0, 0.2658], ["Zn", "1c", 0.5, 0.5, 0], ["Ge", "1d", 0.5, 0.5, 0.5]], "relaxed_in": "r²SCAN", "starting_structure": "a calculated one from the Open Quantum Materials Database"}, "ground_state": {"method": "r²SCAN", "program": "dft", "energy_above_hull_meV_per_atom": 88, "magnetic_order": "antiferromagnetic"}, "notes_on_the_results": {"notes": ["In the calculated order, spins are parallel out to 2.71 Å, and opposed in half of the Co–Co pairs at 2.84 Å and in none at 3.07 Å. The real crystal's pattern can be another.", "Spin–orbit coupling is added to the collinear state by second variation. In r²SCAN the spin moments within atomic spheres are Co ±0.77 μB.", "The easiest direction is b. Spins along a cost 0.0128 meV per magnetic atom more, and along c, the hardest, 0.0466. The barrier between the first two is K = 0.088 MJ/m³, to within about 0.011 from the k-points and how they are summed. The order has less symmetry than the crystal, and this is for the domain whose spins are reversed by the shortest step along b and kept by that along a.", "In meV per magnetic atom, the energy along a less that along b is made of +0.0189 from spin–orbit coupling in second variation with smearing, +0.0009 from removing the smearing and −0.0071 from the dipolar fields between the atoms (without a sample's shape). Half the change in each element's spin–orbit energy is Co +0.0154, Zn +0.0130, Ge −0.0112. That splits what two elements cause together equally between them, and would add up to the first part if second order were exact.", "Orbital moments are means over a site's atoms, projected on orthogonalised (Löwdin) atomic orbitals, in second variation, and positive where parallel to the atom's spin.", "The dipolar part is summed over the spin density of the run without spin–orbit coupling. It leaves out each atom's field on itself, taking an atom to be all the points that lie nearest to it. With touching spheres as the atoms, it would be −0.0065 meV per magnetic atom, in place of −0.0071.", "In its projected form, r²SCAN sees the spin density only along the direction that is being tested, so a tilt of the spins away from that direction has no exchange field.", "The finest k-mesh has 4,000 points. The directions' energies are summed on it by tetrahedra, which have no smearing but converge more slowly with the k-mesh. The density, the spin and orbital moments and the elements' shares have a Gaussian smearing of 0.1 eV. The PAW data and the cutoff, of 561 eV, are the defaults of the DFT code.", "The remaining notes are on the crystal's structure and ground state.", "Another structure of this formula, one from the Materials Project in space group Fm-3m, lies 38 meV per atom below the crystal.", "In its magnetic order, a distortion strains the crystal by up to 1.5%, which is averaged out in the structure that is given."]}, "run_times": {"this_property": ["r²SCAN single point (8 atoms, 500 k-points, spin-polarised): 19 s on 4 vCPUs (Intel Xeon).", "NumPy and SciPy, dipolar sum over the spin density: 3 s on 4 vCPUs (Intel Xeon).", "r²SCAN single point with force-theorem magnetic anisotropy, continued from the converged state (8 atoms, 500 k-points, 4,000-point k-mesh for the non-self-consistent bands, spin-polarised): 5.5 min on 4 vCPUs (Intel Xeon).", "Together these used 23 vCPU-minutes."]}}